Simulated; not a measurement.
{"formula": "Ti5Al2Sb", "space_group": "I4/mcm", "property": "relaxed structure and formation energy", "method": {"name": "r²SCAN", "program": "dft", "known_error": "On alloys and other crystals with few anions or none in our tests, it missed measured formation enthalpies by 0.05 eV per atom and volumes by 1.5% on average. Its competing phases and elements may have used any of our builds. Put on one zero, their energies agreed within 0.13 meV per atom in nine of ten, but about one magnetic run in fifty ended in another state."}, "notes": ["A learned potential took the relaxation's first steps, and DFT finished it. No distortion of lower symmetry was looked for, except any that an order of spins or orbitals brings, so the crystal may be unstable against one.", "The values with spin–orbit coupling rest on a further run, with no atom moved and the spins started along c. All the others leave it out.", "The hull is built from a list of measured and predicted phases of these elements, in the same method. Most of those were relaxed by a learned potential and then loosely by DFT, which in a few left the potential's cell as it was.", "In our tests the cohesive energies of 22 transition metals missed by 0.4 eV per atom on average, and a compound carries its elements' errors in proportion.", "The states at the Fermi level are averaged over about 0.1 eV.", "A label such as Ti1 counts that element's sites, in the structure's order.", "The formation energy is relative to ω-Ti (lower in r²SCAN than its usual form), fcc Al and rhombohedral Sb.", "Our list of phases has no other structure of this formula, so none was compared."], "caution": "Some of these results are doubtful; see the notes after them.", "values": {"formation_energy_eV_per_atom": -0.394, "energy_above_hull_meV_per_atom": 75, "cohesive_energy_eV_per_atom": 4.54, "band_gap_eV": 0.0, "states_at_fermi_level_per_eV_per_atom": 0.84, "unenhanced_sommerfeld_coefficient_mJ_per_K2_per_mol_of_atoms": 1.98, "density_g_per_cm3": 4.95, "volume_Å3_per_atom": 17.4, "magnetic_order": "antiferromagnetic", "kind_of_order_is_decided_in_this_method": true, "net_moment_μB_per_formula_unit": 0.0, "formation_energy_with_spin_orbit_eV_per_atom": -0.394, "band_gap_with_spin_orbit_eV": 0.0, "states_at_fermi_level_with_spin_orbit_per_eV_per_atom": 0.84, "dimensions_of_bonding": 3, "is_polar": false, "nearest_neighbours_Å": {"Al–Al": 2.63, "Ti–Al": 2.7, "Ti–Sb": 2.83}, "neighbours": {"Ti1": "4 Al at 2.70 Å, 2 Sb at 2.90 Å and 8 Ti at 3.16 Å", "Ti2": "3 Al (1 at 2.70 and 2 at 2.71 Å), 2 Sb at 2.83 Å and 6 Ti at 2.85 to 3.16 Å", "Al": "1 Al at 2.63 Å and 8 Ti (4 at 2.70 and 4 at 2.71 Å)", "Sb": "10 Ti (8 at 2.83 and 2 at 2.90 Å)"}, "shortest_distances_of_other_pairs_Å": {"Al–Sb": 3.96}, "lowest_mixture_of_other_formulas": [{"formula": "Ti5AlSb2", "space_group": "I4/mcm", "share_of_atoms": 0.5, "formation_energy_eV_per_atom": -0.568, "structure_is_from": "OQMD"}, {"formula": "Ti3Al", "space_group": "P6_3/mmc", "share_of_atoms": 0.25, "formation_energy_eV_per_atom": -0.296, "structure_is_from": "the Materials Project"}, {"formula": "TiAl", "space_group": "P4/mmm", "share_of_atoms": 0.25, "formation_energy_eV_per_atom": -0.444, "structure_is_from": "the Materials Project"}], "energy_above_that_mixture_meV_per_atom": 75}, "structure": {"cell": {"a": 6.925, "c": 11.612}, "sites": [["Ti", "4c", 0, 0, 0], ["Ti", "16l", 0.1596, 0.6596, 0.1541], ["Al", "8h", 0.3659, 0.8659, 0], ["Sb", "4a", 0, 0, 0.25]], "relaxed_in": "r²SCAN", "before_relaxation": {"source": "a calculated one from the Alexandria database", "space_group": "I4/mcm", "cell": {"a": 6.934, "c": 11.591}, "sites": [["Ti", "4c", 0, 0, 0], ["Ti", "16l", 0.1561, 0.6561, 0.1557], ["Al", "8h", 0.3629, 0.8629, 0], ["Sb", "4a", 0, 0, 0.25]]}}, "notes_on_the_results": {"notes": ["DFT often gives a metal weak moments that the real one lacks, so this one's may not be real."]}, "run_times": {"relaxation_and_ground_state": ["The learned potential PET-MAD, first guess at the structure, which DFT may not use (16 atoms): 15 s on 4 vCPUs (AMD EPYC).", "r²SCAN single point, 2 runs (16 atoms): 13 s (200 k-points, light settings) and 21 s (32 k-points, spin-polarised) on 4 vCPUs (AMD EPYC).", "r²SCAN single point, 64 runs (spin-polarised): from 7 s to 2.7 min (both of those: 16 atoms, 200 k-points, light settings) on 16 vCPUs, summing to 57 min.", "r²SCAN relaxation, 4 runs (spin-polarised): from 23 s (16 atoms, 128 k-points, 5 steps) to 62 s (32 atoms, 150 k-points, 2 steps) on 16 vCPUs (AMD EPYC), summing to 3.2 min.", "r²SCAN single point, 2 runs (16 atoms, 200 k-points, spin-polarised, light settings): 2.5 to 3.5 min each on 16 vCPUs.", "r²SCAN single point with band energies (32 atoms, 150 k-points, bands at 63 k-points, spin-polarised): 1.7 min on 16 vCPUs (AMD EPYC).", "r²SCAN single point with density of states (32 atoms, 75 k-points, 600-point k-mesh for the density of states, spin-polarised): 2.4 min on 16 vCPUs (Intel Xeon).", "r²SCAN+SOC single point with density of states (32 atoms, 75 k-points, 600-point k-mesh for the density of states): 3.4 min on 16 vCPUs (AMD EPYC).", "Together these used 20 vCPU-hours."]}}